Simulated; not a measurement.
{"formula": "Ba2CrTaO6", "space_group": "P6_3/mmc", "property": "refractive index and optical absorption", "method": {"name": "r²SCAN+U by independent particles, moved to HSE06's gap, without excitons, local fields, phonons or spin–orbit coupling", "program": "dft", "known_error": "We have no test on magnets, and in our tests on 54 other crystals with direct gaps over 1.2 eV, it missed the refractive index measured below the gap by 3% on average."}, "notes": ["In a magnet one shift for all transitions is crude, and those within an ion's own shell, which colour many such crystals, are missing.", "Spin–orbit coupling, which is left out, narrows the band gap by an estimated 0.07 eV, and may move the onsets by as much.", "The onsets share the error of HSE06's gap. In our tests on 44 magnetic insulators of 3d metals, HSE06 missed the measured gap, mostly an edge of absorption, by 0.7 eV on average, and was usually too wide.", "The remaining notes are on the crystal's structure and ground state.", "In our tests on oxides, the gap in r²SCAN with a U missed measured ones by 0.5 eV on average, and was about as often too wide as too narrow.", "r²SCAN+U can choose the wrong magnetic order, or give one to a crystal that really has none."], "caution": "Some of these results are doubtful; see the notes after them.", "structure": {"cell": {"a": 5.749, "c": 18.85}, "sites": [["Ba", "2a", 0, 0, 0], ["Ba", "2c", "1/3", "2/3", 0.25], ["Ba", "4f", "1/3", "2/3", 0.6416], ["Cr", "4e", 0, 0, 0.1829], ["Ta", "4f", "1/3", "2/3", 0.064], ["O", "6g", 0.5, 0, 0], ["O", "6h", 0.8496, 0.6992, 0.25], ["O", "12k", 0.1699, 0.3398, 0.1209]], "relaxed_in": "r²SCAN+U (U = 1 eV on Cr)", "starting_structure": "a calculated one from the Materials Project"}, "values": {"refractive_index_at_long_wavelengths": 2.12, "electronic_permittivity": 4.48, "refractive_index_at_589_nm": 2.17, "refractive_index_at_589_nm_by_polarisation": {"across c": 2.16, "along c": 2.19}, "birefringence_at_long_wavelengths": 0.025, "birefringence_at_589_nm": 0.032, "abbe_number": 29, "onset_of_direct_absorption_at_1_per_μm_eV": 4.04, "onset_above_band_gap_eV": 0.16, "onset_of_direct_absorption_at_10_per_μm_eV": 4.27, "direct_absorption_at_589_nm_per_μm": 0, "efficiency_of_an_ideal_solar_cell_0.5_μm_thick_by_direct_absorption_percent": 0.0}, "ground_state": {"method": "r²SCAN+U", "program": "dft", "energy_above_hull_meV_per_atom": 0, "magnetic_order": "antiferromagnetic"}, "notes_on_the_results": {"notes": ["Every transition is moved up by 1.15 eV, which makes the least direct gap 3.92 eV, as in HSE06. The band gap in HSE06 is 3.87 eV, and without phonons nothing is absorbed between the two.", "The transition across r²SCAN+U's least direct gap is weak: its Kane energy 2|p|²/m is 0.01 eV, as a mean over polarisations (0.02 across c and 0.00 along c). Several states lie at each end, and the Kane energy is summed over those at one end. The first transition at that point whose mean Kane energy is 1 eV or more lies 0.64 eV higher.", "Some polarisation reaches 1 per μm at 3.99 eV, and at 4.12 eV all of them do, a spread of 0.12 eV. By axis, it is first reached at 4.10 eV across c and 3.99 eV along c.", "Up to 11 eV, the mean ε₂, smoothed, has peaks of 1.3 at 4.5 eV, 6.3 at 7.3 eV and 4.7 at 10.0 eV.", "The order of its spins splits polarisations that the given structure makes alike, so the spread of the onsets is unsure, and the birefringence may owe something to that order."]}, "run_times": {"this_property": ["HSE06 single point with band energies (80 atoms, 6 k-points, bands at 3 k-points, spin-polarised): 2.1 min on 32 vCPUs (AMD EPYC).", "r²SCAN+U single point with independent-particle optics (80 atoms, 48 k-points, 392 empty bands, spin-polarised): 1.8 h on 32 vCPUs (AMD EPYC).", "r²SCAN+U single point with independent-particle optics (80 atoms, 48 k-points, 1 k-point for the optics, 283 empty bands, spin-polarised): 7.8 min on 16 vCPUs (AMD EPYC).", "Together these used 61 vCPU-hours."]}}